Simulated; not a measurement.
{"formula": "Na2NbO2(AsO4)", "space_group": "C2/c", "property": "surface energy and band edges", "of": {"face": "(1 1 0)", "termination": "2 O, with Na at 0.19 Å beneath it as cut"}, "method": {"name": "r²SCAN on a slab, with HSE06 for the band edges that are marked so", "program": "dft", "known_error": "In our tests on ten faces, ionisation energies were on average 0.4 eV off in HSE06 and 0.8 in r²SCAN, and up to 1.1 and 1.7 too low (MgO), and seven faces' affinities 0.3 and 0.4 eV off on average, and up to 0.9 and 1.2; the surface energy is untested."}, "notes": ["The band edges are the crystal's own, and leave out the face's states in the gap.", "The cut breaks 12.5 Na–O (2.33 to 2.63 Å) and 3.1 Nb–O (2.04 Å) bonds per nm², for the two new faces together.", "The slab is bare and stoichiometric. A learned potential (PET-OMat) chose its cut and starting positions, from which r²SCAN relaxed it, with its middle held. A reconstruction may have been missed.", "The remaining notes are on the crystal's structure and ground state.", "In a wide-gap oxide of Ti, V, Nb, Ta, Mo or W, the gap in r²SCAN is typically 0 to 15% below the measured edge of absorption, by our tests."], "structure": {"cell": {"a": 14.528, "b": 10.821, "c": 7.299, "beta": 108.58}, "sites": [["Na", "4e", 0, 0.0068, 0.25], ["Na", "4e", 0, 0.456, 0.25], ["Na", "8f", 0.1414, 0.2107, 0.0614], ["Nb", "8f", 0.2104, 0.4989, 0.6124], ["As", "8f", 0.1281, 0.1887, 0.5472], ["O", "8f", 0.0167, 0.1426, 0.5283], ["O", "8f", 0.0991, 0.419, 0.0578], ["O", "8f", 0.1324, 0.3433, 0.5048], ["O", "8f", 0.1615, 0.1188, 0.3706], ["O", "8f", 0.2039, 0.1581, 0.7756], ["O", "8f", 0.2392, 0.4496, 0.8743]], "relaxed_in": "r²SCAN", "starting_structure": "a measured one from the Crystallography Open Database", "slab": {"atoms": 120, "thickness_A": 25.5, "surface_cell": {"a": 7.3, "b": 9.06, "gamma": 75.2}}}, "values": {"surface_energy_J_per_m2": 0.59, "ionisation_energy_eV": 7.41, "electron_affinity_eV": 3.58, "ionisation_energy_hse06_eV": 8.29, "electron_affinity_hse06_eV": 3.29, "gap_at_face_eV": 3.33, "filled_surface_states_above_valence_top_eV": 0.51, "tensile_surface_stress_averaged_over_directions_N_per_m": 0.7, "outer_atoms_move_out_from_slab_middle_A": {"O": -0.07}}, "ground_state": {"method": "r²SCAN", "program": "dft", "energy_above_hull_meV_per_atom": 0, "magnetic_order": "none"}, "run_times": {"this_property": ["The learned potential PET-OMat, first guess at the structure, which DFT may not use (40 atoms): 14 s on 4 vCPUs (AMD EPYC).", "The learned potential PET-OMat, screening and relaxations of candidate slabs, 4 runs: from 3.1 min (at most 128 atoms, 1 face) to 26 min (at most 128 atoms, 13 faces) on 16 vCPUs (AMD EPYC), summing to 43 min.", "r²SCAN relaxation in a fixed cell, 8 runs (cell with vacuum): from 32 s (80 atoms, 6 k-points, 8 steps) to 2.2 min (120 atoms, 6 k-points, 5 steps) on 16 vCPUs, summing to 7.9 min.", "r²SCAN single point, 18 runs: from 8 s (40 atoms, 24 k-points) to 5.0 min (120 atoms, 36 k-points, cell with vacuum) on 16 vCPUs, summing to 17 min.", "r²SCAN single point with band energies, 4 runs (120 atoms, cell with vacuum): from 57 s (9 k-points, bands at 17 k-points) to 2.0 min (9 k-points, bands at 14 k-points) on 16 vCPUs (AMD EPYC), summing to 6.0 min.", "r²SCAN single point with band energies, 2 runs (40 atoms, 12 k-points, bands at 1 k-point): 14 to 16 s each on 4 vCPUs (Intel Xeon).", "HSE06 single point with band energies (40 atoms, 12 k-points, bands at 1 k-point): 21 s on 16 vCPUs (AMD EPYC).", "HSE06 single point, 4 runs (80 atoms, 4 k-points, cell with vacuum): 94 s to 6.4 min each on 16 vCPUs, summing to 11 min.", "Together these used 23 vCPU-hours.", "These runs were for 4 cuts of its faces together."]}}